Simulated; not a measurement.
{"material": "KNbO₃/KTa₀.₇₅Nb₀.₂₅O₃ on La₀.₅Bi₀.₅Sc₀.₇₅In₀.₂₅O₃(001)", "family": "junctions of perovskite oxides", "design": {"substrate": "La0.5Bi0.5Sc0.75In0.25O3", "face": "001", "first": "KNbO3", "second": "KTa0.75Nb0.25O3"}, "junction": "KNbO₃/KTa₀.₇₅Nb₀.₂₅O₃ on La₀.₅Bi₀.₅Sc₀.₇₅In₀.₂₅O₃(001)", "structure": "perovskite", "substrate": "La₀.₅Bi₀.₅Sc₀.₇₅In₀.₂₅O₃", "face": "(001)", "method": {"program": "dft", "version": "0.2.0 for most permittivities and relaxations of superlattices", "settings": "PAW at 520 eV. Each layer is relaxed in r²SCAN as a strained bulk crystal. Its band edges are those of a dielectric-dependent hybrid, which is PBE0 with its share of exact exchange set once to the inverse of the layer's electronic permittivity in r²SCAN. r²SCAN adds the shifts from a finer k-mesh and from spin–orbit coupling. The potentials at the atoms of an r²SCAN superlattice line up the two layers, whose middles are held while the interfaces relax, and the barriers are the mean of its two interfaces'."}, "check_against_measurements": {"summary": "The barrier for holes was compared with five measured junctions (Schafranek et al., 2011; Treske et al., 2015; Baniecki et al., 2017; Kim et al., 2019; Hoffmann et al., 2026), which are too few for a verdict. Two of the five are photoemission values that their authors think 0.3 and 0.4 eV too small, and two more junctions were left out since laboratories disagree. Its mean error was 0.58 eV in a value, more than the measured values' mean size of 0.34 eV, and 0.43 eV in a change between two junctions, which beats predicting no change (0.73 eV) only through one of the five. Two barriers calculated as 1.1 eV were measured as 0.16 and 0.30 eV, and one calculated as −0.54 eV as 0.15 eV. HSE06, which hadn't been chosen beforehand, did better on the same five, with 0.37 eV in a value and 0.16 eV in a change. The barrier for electrons did worse than predicting no change, with a mean error of 1.2 eV on six junctions, whose values were derived from valence offsets and gaps, or from tunnelling fits that their authors call underestimates (Kim et al., 2017 and 2019; Cho et al., 2021). Alloys and the gaps are unchecked.", "properties": {"barrier for holes": {"bar": "missed, with too few cases, an error in a change of 0.43 eV, against a bar of 0.35 and 0.73 for predicting no change, and an error in a value of 0.58 eV, against a bar of 0.17", "least_change_taken_as_resolved": "0.75 eV"}}, "failed": {"barrier for electrons": "an error in a change of 0.83 eV, against a bar of 0.13 and 0.27 for predicting no change"}}, "warnings": "An alloy is one small ordered cell, the interfaces are undoped, and the atoms don't vibrate. Whether a layer could be grown, or would relax its strain, separate or take another structure, is untested. Each bulk layer keeps a centre of inversion, so a ferroelectric is calculated unpolarised. The superlattice's free planes can polarise. In five junctions with a titanate, barring their moves in the plane changed the r²SCAN line-up by up to 0.05 eV. Relaxed in the DFT code's r²SCAN, eleven alloys' lattice constants lay from 0.1% below to 0.8% above the interpolated ones, so an alloy's strains can be out by that much. Two B cations in equal amounts are in rock-salt order, whose gap may be far from a random alloy's. The layers share an AO plane at one interface and a BO₂ plane at the other, and the barriers are the mean of the two. Those planes leave no charge even where the cations' valences differ, so any electron gas is left out.", "definitions": "The barrier for electrons is the second layer's conduction edge less the first's, and that for holes is the first's valence edge less the second's. Of the four methods, the last is the result, and the only one that the check against measurements speaks of. The substrate only sets the lattice in the plane. Strain is positive under tension, against a lattice that in an alloy is interpolated linearly between calculated ones.", "barriers_from_the_first_layer_into_the_second_eV": {"r²SCAN": {"electrons": 0.315, "holes": 0.017}, "HSE06": {"electrons": 0.361, "holes": 0.015}, "dielectric-dependent hybrid": {"electrons": 0.405, "holes": 0.134}, "that hybrid with spin–orbit coupling": {"electrons": 0.393, "holes": 0.138}}, "calculated_alignment": "straddling (type I)", "layers": [{"material": "KNbO₃", "is_an_ordered_model_of_an_alloy": false, "strains_along_the_cell_vectors_in_the_plane_percent": [1.56, 1.56], "principal_strains_in_the_plane_percent": [1.56, 1.56], "strain_along_the_growth_percent": -0.57, "mean_bonds_A": {"Nb–O": 2.015}, "mean_B_O_B_angles_degrees": {"in the plane": 180.0, "across the plane": 180.0}, "electronic_permittivity_r2scan": 5.82, "share_of_exact_exchange": 0.172, "orbitals_of_the_edges_r2scan": {"valence": {"O 2p": 1.0}, "conduction": {"Nb 4d": 1.0}}, "gap_eV": {"r²SCAN": 1.85, "HSE06": 2.719, "dielectric-dependent hybrid": 2.814, "that hybrid with spin–orbit coupling": 2.777}, "structure_before_relaxing_A": {"symbols": ["O", "O", "O", "O", "O", "O", "O", "O", "O", "O", "O", "O", "Nb", "Nb", "Nb", "Nb", "K", "K", "K", "K"], "cell": [[5.74, 0.0, 0.0], [0.0, 5.74, 0.0], [0.0, 0.0, 7.918258]], "positions": [[1.2915, 1.5785, -0.197985], [4.1615, 1.2915, 0.197985], [1.5785, 4.4485, -0.197985], [4.4485, 4.1615, 0.197985], [0.286959, 0.0, 1.979564], [2.583041, 2.87, 1.979564], [1.2915, 1.5785, 4.157113], [4.1615, 1.2915, 3.761144], [1.5785, 4.4485, 4.157113], [4.4485, 4.1615, 3.761144], [-0.286959, 0.0, 5.938693], [3.156959, 2.87, 5.938693], [0.0, 0.0, 0.0], [2.87, 2.87, 0.0], [0.0, 0.0, 3.959129], [2.87, 2.87, 3.959129], [2.87, 0.0, 1.979564], [0.0, 2.87, 1.979564], [2.87, 0.0, 5.938693], [0.0, 2.87, 5.938693]]}, "structure_after_relaxing_A": {"symbols": ["O", "O", "O", "O", "O", "O", "O", "O", "O", "O", "O", "O", "Nb", "Nb", "Nb", "Nb", "K", "K", "K", "K"], "cell": [[5.74, 0.0, 0.0], [0.0, 5.74, 0.0], [0.0, 0.0, 7.946757]], "positions": [[1.434984, 1.434995, 7.94648], [4.304984, 1.435005, 0.000277], [1.435016, 4.304995, 7.94648], [4.305016, 4.305005, 0.000277], [0.000406, -4e-06, 1.986689], [2.869594, 2.869996, 1.986689], [1.434984, 1.434995, 3.973655], [4.304984, 1.435005, 3.973101], [1.435016, 4.304995, 3.973655], [4.305016, 4.305005, 3.973101], [5.739594, 4e-06, 5.960068], [2.870406, 2.870004, 5.960068], [0.0, 0.0, 0.0], [2.87, 2.87, 0.0], [0.0, 0.0, 3.973378], [2.87, 2.87, 3.973378], [2.869985, -0.0, 1.986689], [1.5e-05, 2.87, 1.986689], [2.870015, 0.0, 5.960068], [-1.5e-05, 2.87, 5.960068]]}}, {"material": "KTa₀.₇₅Nb₀.₂₅O₃", "is_an_ordered_model_of_an_alloy": true, "strains_along_the_cell_vectors_in_the_plane_percent": [1.68, 1.68], "principal_strains_in_the_plane_percent": [1.68, 1.68], "strain_along_the_growth_percent": -0.58, "mean_bonds_A": {"Ta–O": 2.014, "Nb–O": 2.017}, "mean_B_O_B_angles_degrees": {"in the plane": 180.0, "across the plane": 180.0}, "electronic_permittivity_r2scan": 5.17, "share_of_exact_exchange": 0.193, "orbitals_of_the_edges_r2scan": {"valence": {"O 2p": 1.0}, "conduction": {"O 2p": 0.005, "Ta 5d": 0.432, "Nb 4d": 0.561}}, "gap_eV": {"r²SCAN": 2.182, "HSE06": 3.095, "dielectric-dependent hybrid": 3.352, "that hybrid with spin–orbit coupling": 3.308}, "structure_before_relaxing_A": {"symbols": ["O", "O", "O", "O", "O", "O", "O", "O", "O", "O", "O", "O", "Ta", "Ta", "Ta", "Nb", "K", "K", "K", "K"], "cell": [[5.74, 0.0, 0.0], [0.0, 5.74, 0.0], [0.0, 0.0, 7.903462]], "positions": [[1.2915, 1.5785, -0.197592], [4.1615, 1.2915, 0.197592], [1.5785, 4.4485, -0.197592], [4.4485, 4.1615, 0.197592], [0.286992, 0.0, 1.975865], [2.583008, 2.87, 1.975865], [1.2915, 1.5785, 4.149323], [4.1615, 1.2915, 3.754139], [1.5785, 4.4485, 4.149323], [4.4485, 4.1615, 3.754139], [-0.286992, 0.0, 5.927596], [3.156992, 2.87, 5.927596], [0.0, 0.0, 0.0], [2.87, 2.87, 0.0], [0.0, 0.0, 3.951731], [2.87, 2.87, 3.951731], [2.87, 0.0, 1.975865], [0.0, 2.87, 1.975865], [2.87, 0.0, 5.927596], [0.0, 2.87, 5.927596]]}, "structure_after_relaxing_A": {"symbols": ["O", "O", "O", "O", "O", "O", "O", "O", "O", "O", "O", "O", "Ta", "Ta", "Ta", "Nb", "K", "K", "K", "K"], "cell": [[5.74, 0.0, 0.0], [0.0, 5.74, 0.0], [5.1e-05, 2.9e-05, 7.936527]], "positions": [[1.435526, 1.435469, 7.936511], [4.30454, 1.435456, 2.2e-05], [1.435511, 4.304573, 7.936505], [4.304525, 4.30456, 1.6e-05], [2.1e-05, -5e-06, 1.982785], [2.870002, 2.86999, 1.984349], [1.432391, 1.432378, 3.96828], [4.307681, 1.432398, 3.968249], [1.432369, 4.307631, 3.968278], [4.30766, 4.307651, 3.968247], [5.740029, 3.4e-05, 5.953742], [2.870048, 2.870039, 5.952179], [-0.0, -0.0, -0.0], [2.87, 2.87, -0.0], [2.5e-05, 1.5e-05, 3.968264], [2.870025, 2.870015, 3.968264], [2.870012, -9e-06, 1.98782], [1.3e-05, 2.870002, 1.98779], [2.870038, 3.8e-05, 5.948707], [3.7e-05, 2.870028, 5.948737]]}}], "superlattice": {"thicknesses_A": {"KNbO₃": 21.9, "KTa₀.₇₅Nb₀.₂₅O₃": 25.8}, "atoms_held": [1, 3, 6, 8, 11, 14, 17, 20, 23, 26, 29, 31, 34, 36, 39, 42, 45, 48, 51, 53, 56, 59, 63, 66, 70, 73, 76, 79, 82, 85, 89, 92, 95, 98, 102, 105, 108, 111, 115, 118], "structure_before_relaxing_A": {"symbols": ["O", "O", "O", "O", "O", "O", "O", "O", "O", "O", "O", "O", "O", "O", "O", "O", "O", "O", "O", "O", "O", "O", "O", "O", "O", "O", "O", "O", "O", "O", "O", "O", "O", "Nb", "Nb", "Nb", "Nb", "Nb", "Nb", "Nb", "Nb", "Nb", "Nb", "Nb", "K", "K", "K", "K", "K", "K", "K", "K", "K", "K", "K", "O", "O", "O", "O", "O", "O", "O", "O", "O", "O", "O", "O", "O", "O", "O", "O", "O", "O", "O", "O", "O", "O", "O", "O", "O", "O", "O", "O", "O", "O", "O", "O", "O", "O", "O", "O", "O", "O", "O", "Ta", "Ta", "Ta", "Ta", "Ta", "Ta", "Ta", "Ta", "Ta", "Ta", "Nb", "Nb", "Nb", "K", "K", "K", "K", "K", "K", "K", "K", "K", "K", "K", "K", "K"], "cell": [[5.74, 0.0, 0.0], [0.0, 5.74, 0.0], [0.000166, 9.4e-05, 47.647294]], "positions": [[1.43515, 1.435089, 47.647018], [1.434984, 1.434995, 7.94648], [1.434984, 1.434995, 15.893237], [4.304984, 1.435005, 7.947034], [4.304984, 1.435005, 15.893791], [1.435182, 4.305089, 47.647018], [1.435016, 4.304995, 7.94648], [1.435016, 4.304995, 15.893237], [4.305016, 4.305005, 7.947034], [4.305016, 4.305005, 15.893791], [0.000406, 5.739996, 1.986689], [0.000406, 5.739996, 9.933446], [0.000406, 5.739996, 17.880203], [2.869594, 2.869996, 1.986689], [2.869594, 2.869996, 9.933446], [2.869594, 2.869996, 17.880203], [1.434984, 1.434995, 3.973655], [1.434984, 1.434995, 11.920412], [1.434984, 1.434995, 19.867169], [4.304984, 1.435005, 3.973101], [4.304984, 1.435005, 11.919858], [4.304984, 1.435005, 19.866615], [1.435016, 4.304995, 3.973655], [1.435016, 4.304995, 11.920412], [1.435016, 4.304995, 19.867169], [4.305016, 4.305005, 3.973101], [4.305016, 4.305005, 11.919858], [4.305016, 4.305005, 19.866615], [5.739594, 5.740004, 5.960068], [5.739594, 5.740004, 13.906825], [2.870406, 2.870004, 5.960068], [2.870406, 2.870004, 13.906825], [2.870406, 2.870004, 21.853582], [0.0, 0.0, 0.0], [5.74, 5.74, 7.946757], [5.74, 5.74, 15.893514], [2.87, 2.87, 7.946757], [2.87, 2.87, 15.893514], [5.74, 5.74, 3.973378], [5.74, 5.74, 11.920135], [5.74, 5.74, 19.866892], [2.87, 2.87, 3.973378], [2.87, 2.87, 11.920135], [2.87, 2.87, 19.866892], [2.869985, 5.74, 1.986689], [2.869985, 5.74, 9.933446], [2.869985, 5.74, 17.880203], [1.5e-05, 2.87, 1.986689], [5.740015, 2.87, 9.933446], [5.740015, 2.87, 17.880203], [2.870015, 5.74, 5.960068], [2.870015, 5.74, 13.906825], [5.739985, 2.87, 5.960068], [5.739985, 2.87, 13.906825], [5.739985, 2.87, 21.853582], [1.435488, 1.435447, 23.837697], [1.435539, 1.435476, 31.774224], [1.43559, 1.435505, 39.710751], [4.304553, 1.435463, 23.837735], [4.304604, 1.435492, 31.774262], [4.304655, 1.435521, 39.710789], [4.30454, 1.435456, 2.2e-05], [1.435473, 4.304551, 23.837691], [1.435524, 4.30458, 31.774218], [1.435575, 4.304609, 39.710745], [4.304538, 4.304567, 23.837729], [4.304589, 4.304596, 31.774256], [4.30464, 4.304625, 39.710783], [4.304525, 4.30456, 1.6e-05], [5.740034, 5.740002, 25.820498], [5.740085, 5.740031, 33.757025], [5.740136, 5.74006, 41.693552], [2.870015, 2.869997, 25.822062], [2.870066, 2.870026, 33.758589], [2.870117, 2.870055, 41.695116], [1.432404, 1.432385, 27.805993], [1.432455, 1.432414, 35.74252], [1.432506, 1.432443, 43.679047], [4.307694, 1.432405, 27.805962], [4.307745, 1.432434, 35.742489], [4.307796, 1.432463, 43.679016], [1.432382, 4.307638, 27.805991], [1.432433, 4.307667, 35.742518], [1.432484, 4.307696, 43.679045], [4.307673, 4.307658, 27.80596], [4.307724, 4.307687, 35.742487], [4.307775, 4.307716, 43.679014], [5.739991, 5.740012, 21.854928], [5.740042, 5.740041, 29.791455], [5.740093, 5.74007, 37.727982], [5.740144, 9.9e-05, 45.664509], [2.870061, 2.870046, 29.789892], [2.870112, 2.870075, 37.726419], [2.870163, 2.870104, 45.662946], [5.740013, 5.740007, 23.837713], [5.740064, 5.740036, 31.77424], [5.740115, 5.740065, 39.710767], [2.870013, 2.870007, 23.837713], [2.870064, 2.870036, 31.77424], [2.870115, 2.870065, 39.710767], [2.87, 2.87, -0.0], [5.740038, 5.740022, 27.805977], [5.740089, 5.740051, 35.742504], [5.74014, 5.74008, 43.679031], [2.870038, 2.870022, 27.805977], [2.870089, 2.870051, 35.742504], [2.87014, 2.87008, 43.679031], [2.870025, 5.739998, 25.825533], [2.870076, 5.740027, 33.76206], [2.870127, 5.740056, 41.698587], [5.740026, 2.870009, 25.825503], [5.740077, 2.870038, 33.76203], [5.740128, 2.870067, 41.698557], [2.87, 5.740016, 21.849893], [2.870051, 5.740045, 29.78642], [2.870102, 7.4e-05, 37.722947], [2.870153, 0.000103, 45.659474], [5.74005, 2.870035, 29.78645], [5.740101, 2.870064, 37.722977], [5.740152, 2.870093, 45.659504]]}, "structure_after_relaxing_A": {"symbols": ["O", "O", "O", "O", "O", "O", "O", "O", "O", "O", "O", "O", "O", "O", "O", "O", "O", "O", "O", "O", "O", "O", "O", "O", "O", "O", "O", "O", "O", "O", "O", "O", "O", "Nb", "Nb", "Nb", "Nb", "Nb", "Nb", "Nb", "Nb", "Nb", "Nb", "Nb", "K", "K", "K", "K", "K", "K", "K", "K", "K", "K", "K", "O", "O", "O", "O", "O", "O", "O", "O", "O", "O", "O", "O", "O", "O", "O", "O", "O", "O", "O", "O", "O", "O", "O", "O", "O", "O", "O", "O", "O", "O", "O", "O", "O", "O", "O", "O", "O", "O", "O", "Ta", "Ta", "Ta", "Ta", "Ta", "Ta", "Ta", "Ta", "Ta", "Ta", "Nb", "Nb", "Nb", "K", "K", "K", "K", "K", "K", "K", "K", "K", "K", "K", "K", "K"], "cell": [[5.74, 0.0, 0.0], [0.0, 5.74, 0.0], [0.000166, 9.4e-05, 47.647294]], "positions": [[1.437786, 1.437644, 47.649294], [1.435, 1.435008, 7.946479], [1.434991, 1.435006, 15.893317], [4.305, 1.435008, 7.947033], [4.305015, 1.435003, 15.893717], [1.437786, 4.30245, 47.649292], [1.435, 4.305008, 7.946476], [1.434991, 4.305025, 15.893314], [4.305, 4.305008, 7.94703], [4.305015, 4.305028, 15.893714], [0.000215, 5.740002, 1.986099], [0.000406, 5.74001, 9.93344], [0.000276, 5.740018, 17.880742], [2.869734, 2.870002, 1.987129], [2.869594, 2.87001, 9.933443], [2.869753, 2.870018, 17.880288], [1.43477, 1.434832, 3.974547], [1.435, 1.435012, 11.920411], [1.435053, 1.43493, 19.86555], [4.305113, 1.434831, 3.974201], [4.305, 1.435012, 11.919857], [4.304993, 1.434915, 19.865248], [1.43477, 4.305176, 3.974544], [1.435, 4.305012, 11.920408], [1.435053, 4.305109, 19.865547], [4.305113, 4.305177, 3.974198], [4.305, 4.305012, 11.919854], [4.304993, 4.305124, 19.865245], [5.739665, 5.740006, 5.960575], [5.739594, 5.740014, 13.906819], [2.870271, 2.870006, 5.959537], [2.870406, 2.870014, 13.906822], [2.870229, 2.870022, 21.852926], [0.000417, 0.0, 0.000396], [5.74, 5.740008, 7.946751], [5.739985, 5.740016, 15.89365], [2.87, 2.870008, 7.946754], [2.870024, 2.870016, 15.893399], [5.739915, 5.740004, 3.973937], [5.74, 5.740012, 11.920129], [5.740039, 5.74002, 19.866883], [2.869937, 2.870004, 3.973083], [2.87, 2.870012, 11.920132], [2.86999, 2.87002, 19.866376], [2.869955, 5.740002, 1.99151], [2.869985, 5.74001, 9.93344], [2.870011, 5.740018, 17.879528], [-5.2e-05, 2.870002, 1.99151], [5.740015, 2.87001, 9.933443], [5.740025, 2.870018, 17.879519], [2.869994, 5.740006, 5.960427], [2.870015, 5.740014, 13.906819], [5.739951, 2.870006, 5.96043], [5.739985, 2.870014, 13.906822], [5.739979, 2.870022, 21.844871], [1.435251, 1.435365, 23.836779], [1.435532, 1.435479, 31.77422], [1.435587, 1.435529, 39.710816], [4.304805, 1.435351, 23.836808], [4.304597, 1.435479, 31.774258], [4.304591, 1.435528, 39.710835], [4.302265, 1.437756, 0.002186], [1.435251, 4.304682, 23.836777], [1.435532, 4.304583, 31.774217], [1.435587, 4.304549, 39.710813], [4.304805, 4.304696, 23.836805], [4.304597, 4.304583, 31.774255], [4.304591, 4.30455, 39.710832], [4.302265, 4.302244, 0.002184], [5.740029, 5.740025, 25.82114], [5.740085, 5.740033, 33.757019], [5.740091, 5.740041, 41.69266], [2.870045, 2.870025, 25.821514], [2.870066, 2.870033, 33.758586], [2.870078, 2.870041, 41.695931], [1.432436, 1.432426, 27.80595], [1.432444, 1.432409, 35.742518], [1.43232, 1.432285, 43.679887], [4.30765, 1.432423, 27.805937], [4.307735, 1.432409, 35.742487], [4.307848, 1.432283, 43.679861], [1.432436, 4.307629, 27.805947], [1.432444, 4.307662, 35.742515], [1.43232, 4.307801, 43.679884], [4.30765, 4.307632, 27.805934], [4.307735, 4.307662, 35.742484], [4.307848, 4.307804, 43.679858], [5.739984, 5.740022, 21.854685], [5.740044, 5.740029, 29.791627], [5.740093, 5.740037, 37.727976], [5.740111, 4.5e-05, 45.663695], [2.870069, 2.870029, 29.78984], [2.870112, 2.870037, 37.726416], [2.870143, 2.870045, 45.663833], [5.739999, 5.740024, 23.838432], [5.740064, 5.740031, 31.774234], [5.74009, 5.740039, 39.710257], [2.870033, 2.870024, 23.836244], [2.870064, 2.870031, 31.774237], [2.870091, 2.870039, 39.711079], [2.870338, 2.87, 0.002808], [5.74004, 5.740027, 27.806192], [5.740089, 5.740035, 35.742498], [5.740061, 5.740043, 43.677777], [2.870047, 2.870027, 27.805624], [2.870089, 2.870035, 35.742501], [2.870071, 2.870043, 43.680298], [2.870052, 5.740025, 25.825207], [2.870076, 5.740033, 33.762054], [2.870096, 5.740041, 41.698731], [5.74004, 2.870025, 25.825214], [5.740077, 2.870033, 33.762027], [5.740083, 2.870041, 41.698741], [2.869987, 5.740022, 21.843861], [2.870055, 5.740029, 29.786407], [2.870102, 5.740037, 37.722941], [2.870131, 4.5e-05, 45.664498], [5.740056, 2.870029, 29.786411], [5.740101, 2.870037, 37.722974], [5.740092, 2.870045, 45.664492]]}}, "run_times": ["r²SCAN relaxation of a strained layer in the DFT code, 4 runs (20 atoms): 32 to 103 s each on 16 vCPUs (Intel Xeon).", "r²SCAN bands and permittivity of a strained layer in the DFT code (20 atoms): 50 s on 16 vCPUs (AMD EPYC).", "r²SCAN, HSE06, dielectric-dependent hybrid and spin–orbit levels of a strained layer in the DFT code, 2 runs (20 atoms): 136 to 172 s each on 16 vCPUs (Intel Xeon).", "r²SCAN bands and permittivity of a strained layer in the DFT code (20 atoms): 390 s on 16 vCPUs (Intel Xeon).", "r²SCAN relaxation of the superlattice (120 atoms): 159 s on 16 vCPUs (Intel Xeon)."]}